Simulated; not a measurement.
{"material": "amorphous TiO₂", "defect": "interstitial N", "method": "These results are calculated by density functional theory, in the hybrid HSE06 unless a key names another functional. The film is modelled by 6 periodic cells, with no surface, which were chosen from 8 for a low energy and a wide gap. First the learned potential PET-MAD-S 1.6 quenched them from the melt at about 50 K/ps, with springs to keep hot anions from pairing. r²SCAN then aged each by keeping whichever of over 100 local disturbances lowered it, and r²SCAN+rVV10 relaxed it to zero stress. Plain r²SCAN then relaxed its atoms once more. Each site is a random hollow of a cell. The film only relaxes about the defect, and isn't melted or annealed with it, so an impurity that was there during growth may be bonded otherwise. The search can move the defect by a bond or more, and to another place at each charge. Our plane-wave PAW DFT code relaxed each charge at fixed volume and spin, first in r²SCAN (500 eV) from distorted starts and from the neighbouring charges' structures, and then in HSE06 (450 eV) from the best of those, at Γ. Spin–orbit coupling and zero-point motion are left out. Charged cells have Kumagai and Oba's correction, and vertical levels that of Gake et al., both in our own code, with the film's dielectric constants from perturbation theory in r²SCAN, at Γ in one to three of its cells.", "known_error": "In our tests, mostly on vacancies, H and main-group guests in oxides and nitrides, a site's thermodynamic level in HSE06 moved by 0.05 eV in VASP at the same structures (root mean square), by 0.2 in a cell four times as large, and by 0.2 with 60% more starts, which moved a mean of six sites by 0.1. Most hardly moved, and a few by 1 eV or more. Those starts moved HSE06's vertical levels by 0.4 eV, and formation energies in both HSE06 and r²SCAN by 0.2, apart from two sites in Si₃N₄. Where we compared them, HSE06's gaps of such cells lay from about 1.5 eV under measured ones (SiO₂ and AlN) to about 1 over (Nb₂O₅), so whether a level near an edge is in a real film's gap isn't settled.", "check_against_measurements": "In HSE06, eleven vertical levels in amorphous oxides were 0.9 eV from measured absorption, photoemission and detrapping energies (root mean square), which misses our bar of 0.6, though an absorption also has the attraction that these leave out. The error in a change was 1.2 eV, against 2.1 for predicting none. HSE06's thermodynamic levels in two silicate glasses failed against redox potentials in melts: under 80% of pairs were in order, and changes were worse than predicting none. A melt compensates each charge and these cells don't, and the errors follow the defect's charge, by about 1 eV for each unit.", "warnings": [], "definitions": "A level is the Fermi level at which two relaxed charges are equal in energy, whatever barrier lies between them. A vertical level keeps the atoms of its first charge, and has no attraction between electron and hole. Each method's edges are its own highest filled and lowest empty levels of the same cell with nothing added. They can be tail states, and they and the film's own traps can lie on the miscoordinated atoms that a fast quench leaves. U is the level at which a charge gains an electron less that at which it loses one. It is given only at sites where every carrier is on or beside the defect, so its mean needn't be the difference of the mean levels. A carrier counts as spread if under about half of it lies in a sphere of 15 atoms' volume. So small a cell can't hold a shallow, hydrogen-like state. A state with no unpaired electron is spin-restricted. Each method has its own state of each charge, which is the lowest that it found, except that one with a spread carrier has to be 0.7 eV lower to count, and one with a carrier trapped elsewhere 0.5 eV. Charges that weren't tried can be lower, as the film itself can trap further carriers. A bond is any contact within 0.45 Å of the covalent radii's sum that no third atom bridges at over 80°. Formation energies have the Fermi level at the method's own valence edge, and exchange atoms with N₂ molecules. They leave out what the glass itself gained, where undoing the defect shows a gain. An atom's spin or share is that in its Voronoi cell.", "charges_tried": ["+1", "0", "−1", "−2", "−3"], "site": "1 of 6", "place_angstrom": [4.19, 3.16, 11.1], "the_host_cells_atoms_by_number_of_bonds_in_r2scan": {"O": {"2": 14, "3": 55, "4": 3}, "Ti": {"4": 1, "5": 11, "6": 22, "7": 2}}, "structure_before_relaxing_made_from_the_r2scan_host": {"lattice_angstrom": [[10.664, 0.099, 0.021], [0.099, 10.546, 0.112], [0.021, 0.118, 11.075]], "positions_angstrom": {"O1": [8.8, 3.4, 10.56], "O2": [9.72, 7.33, 10.16], "O3": [4.75, 6.49, 8.78], "O4": [3.1, 1.81, 10.62], "O5": [5.94, 9.86, 2.09], "O6": [5.13, 2.06, 8.07], "O7": [6.82, 10.5, 8.27], "O8": [3.29, 4.92, 2.75], "O9": [7.16, 10.32, 5.16], "O10": [10.29, 5.09, 1.02], "O11": [1.79, 2.48, 8.04], "O12": [2.86, 7.14, 7.31], "O13": [4.77, 0.85, 5.67], "O14": [10.26, 10.37, 5.11], "O15": [7.7, 7.9, 4.35], "O16": [4.46, 7.49, 2.28], "O17": [3.17, 9.18, 0.49], "O18": [6.52, 1.99, 11.0], "O19": [8.03, 10.03, 11.21], "O20": [10.56, 7.24, 7.83], "O21": [1.97, 7.42, 9.89], "O22": [2.68, 9.36, 2.98], "O23": [3.44, 0.05, 8.22], "O24": [3.84, 6.53, 4.94], "O25": [1.55, 10.35, 9.68], "O26": [4.18, 1.03, 3.21], "O27": [5.15, 9.0, 4.48], "O28": [8.65, 10.0, 3.05], "O29": [1.54, 6.83, 1.8], "O30": [9.84, 3.79, 7.91], "O31": [1.67, 1.27, 3.7], "O32": [7.6, 3.96, 4.65], "O33": [9.68, 2.14, 3.57], "O34": [9.09, 7.87, 1.73], "O35": [2.23, 4.7, 11.14], "O36": [9.08, 6.11, 3.54], "O37": [8.79, 5.57, 6.03], "O38": [9.51, 9.46, 8.94], "O39": [1.17, 9.17, 7.6], "O40": [0.3, 9.16, 2.86], "O41": [4.83, 3.27, 4.34], "O42": [8.1, 3.45, 1.87], "O43": [4.47, 4.78, 6.66], "O44": [0.3, 9.07, 0.34], "O45": [8.47, 1.62, 6.17], "O46": [6.2, 7.94, 11.08], "O47": [2.41, 3.32, 5.16], "O48": [3.74, 4.14, 9.2], "O49": [6.92, 1.63, 3.42], "O50": [5.19, 10.28, 10.47], "O51": [0.47, 2.68, 10.43], "O52": [5.61, 3.86, 1.54], "O53": [7.49, 5.64, 0.33], "O54": [6.21, 4.44, 9.73], "O55": [10.56, 7.53, 4.98], "O56": [2.18, 8.62, 5.2], "O57": [6.32, 6.72, 5.97], "O58": [9.71, 1.13, 1.04], "O59": [5.24, 8.75, 7.02], "O60": [1.5, 4.92, 8.7], "O61": [6.12, 5.5, 3.34], "O62": [4.41, 6.05, 11.19], "O63": [0.78, 4.79, 3.56], "O64": [0.85, 3.05, 1.94], "O65": [8.29, 8.88, 6.92], "O66": [8.31, 1.38, 9.09], "O67": [10.45, 3.67, 5.52], "O68": [1.2, 5.61, 6.14], "O69": [10.38, 1.09, 7.86], "O70": [7.39, 6.85, 8.74], "O71": [2.15, 0.57, 5.9], "O72": [7.06, 3.81, 7.34], "Ti73": [9.82, 2.92, 1.1], "Ti74": [3.1, 5.91, 9.79], "Ti75": [6.64, 3.42, 3.13], "Ti76": [5.33, 3.8, 8.12], "Ti77": [3.32, 10.65, 10.24], "Ti78": [4.73, 5.55, 1.94], "Ti79": [8.93, 7.76, 8.34], "Ti80": [7.44, 5.97, 4.61], "Ti81": [0.98, 4.05, 7.27], "Ti82": [3.41, 1.68, 4.71], "Ti83": [3.72, 8.1, 3.95], "Ti84": [9.38, 8.11, 3.58], "Ti85": [5.81, 10.7, 3.7], "Ti86": [1.64, 8.59, 1.57], "Ti87": [0.62, 2.85, 3.87], "Ti88": [0.65, 8.61, 9.5], "Ti89": [4.6, 6.89, 6.95], "Ti90": [1.29, 10.05, 4.34], "Ti91": [9.83, 2.5, 9.2], "Ti92": [6.24, 6.41, 10.04], "Ti93": [1.54, 0.41, 7.6], "Ti94": [1.39, 4.95, 1.73], "Ti95": [1.28, 7.54, 6.52], "Ti96": [9.12, 6.42, 0.58], "Ti97": [3.77, 4.58, 4.9], "Ti98": [5.05, 0.29, 7.38], "Ti99": [10.35, 5.62, 4.93], "Ti100": [9.4, 9.91, 1.3], "Ti101": [5.06, 8.83, 0.93], "Ti102": [8.68, 0.77, 4.37], "Ti103": [2.23, 3.2, 9.84], "Ti104": [8.46, 3.6, 6.33], "Ti105": [6.75, 8.65, 5.86], "Ti106": [7.0, 3.58, 0.18], "Ti107": [6.84, 0.49, 10.09], "Ti108": [8.76, 10.77, 7.73], "N109": [4.19, 3.16, 11.1]}}, "gap_in_hse06_ev": 4.27, "gap_in_r2scan_ev": 3.01, "levels": [{"charges": "+1/0", "above_valence_edge_in_hse06_ev": 2.26, "below_conduction_edge_in_hse06_ev": 2.01, "above_valence_edge_in_r2scan_ev": 1.46}, {"charges": "0/−1", "above_valence_edge_in_hse06_ev": 2.86, "below_conduction_edge_in_hse06_ev": 1.41, "above_valence_edge_in_r2scan_ev": 1.87}, {"charges": "−1/−2", "above_valence_edge_in_hse06_ev": 3.88, "below_conduction_edge_in_hse06_ev": 0.39, "above_valence_edge_in_r2scan_ev": 3.03}, {"charges": "−2/−3", "above_valence_edge_in_hse06_ev": 3.61, "below_conduction_edge_in_hse06_ev": 0.66, "above_valence_edge_in_r2scan_ev": 3.09, "notes_on_hse06": ["Here a carrier lies mainly on the film's atoms beyond the defect's first neighbours at charge −3, in a trap that the film has anyway or that the defect made."]}, {"charges": "−1/−3", "above_valence_edge_in_hse06_ev": 3.75, "below_conduction_edge_in_hse06_ev": 0.52, "above_valence_edge_in_r2scan_ev": 3.06, "notes_on_hse06": ["Here a carrier lies mainly on the film's atoms beyond the defect's first neighbours at charge −3, in a trap that the film has anyway or that the defect made."]}], "vertical_levels": [{"from_charge": "+1", "to_charge": "0", "above_valence_edge_in_hse06_ev": 3.42, "below_conduction_edge_in_hse06_ev": 0.85}, {"from_charge": "0", "to_charge": "+1", "above_valence_edge_in_hse06_ev": 1.04, "below_conduction_edge_in_hse06_ev": 3.23}, {"from_charge": "0", "to_charge": "−1", "above_valence_edge_in_hse06_ev": 4.14, "below_conduction_edge_in_hse06_ev": 0.13}, {"from_charge": "−1", "to_charge": "0", "above_valence_edge_in_hse06_ev": 1.09, "below_conduction_edge_in_hse06_ev": 3.17}, {"from_charge": "−2", "to_charge": "−1", "above_valence_edge_in_hse06_ev": 0.98, "below_conduction_edge_in_hse06_ev": 3.29}, {"from_charge": "−2", "to_charge": "−3", "above_valence_edge_in_hse06_ev": 3.85, "below_conduction_edge_in_hse06_ev": 0.42}], "u_by_charge_in_hse06_ev": {"0": 0.6, "−1": 1.02}, "states_in_hse06": [{"charge": "+1", "unpaired_electrons": 0, "carriers": "on or beside the defect", "lowest_of_the_charges_tried_at_fermi_levels": "below 2.26 eV", "formation_energy_in_hse06_ev": 1.21, "formation_energy_in_r2scan_ev": 1.94, "correction_included_in_hse06_ev": 0.11, "bonds_of_the_added_N": "O at 1.19, Ti at 2.04, Ti at 2.14 Å", "new_bonds_between_anions": ["O35–N109 at 1.19 Å"], "other_minima": [{"uncorrected_energy_over_this_in_hse06_ev": 0.21, "unpaired_electrons": 2}, {"uncorrected_energy_over_this_in_hse06_ev": 0.27, "unpaired_electrons": 2}], "unpaired_electrons_tried_in_either_method": [0, 2], "starts": {"HSE06": 3, "r²SCAN": 25}, "largest_force_ev_per_angstrom": 0.023, "relaxed_positions_of_atoms_that_moved_over_0.15_angstrom": {"O10": [10.42, 5.16, 0.94], "O11": [1.82, 2.4, 7.9], "O12": [2.81, 6.98, 7.34], "O20": [10.39, 7.16, 7.58], "O21": [1.9, 7.48, 9.72], "O29": [1.5, 6.95, 2.07], "O35": [2.37, 5.52, 11.08], "O41": [4.58, 3.32, 4.46], "O42": [8.26, 3.46, 1.8], "O47": [2.27, 3.29, 5.39], "O52": [5.76, 3.78, 1.57], "O60": [1.51, 4.84, 8.52], "O62": [4.75, 5.95, 11.35], "Ti73": [9.95, 2.94, 0.94], "Ti74": [2.84, 6.08, 8.97], "Ti75": [6.89, 3.4, 3.01], "Ti81": [0.99, 3.88, 6.97], "Ti88": [0.6, 8.73, 9.6], "Ti94": [1.44, 5.03, 1.94], "Ti97": [3.61, 4.61, 5.08], "Ti103": [2.35, 3.08, 9.57], "N109": [2.17, 4.36, 11.27]}}, {"charge": "0", "unpaired_electrons": 1, "carriers": "on or beside the defect", "lowest_of_the_charges_tried_at_fermi_levels": "above 2.26 eV and below 2.86 eV", "formation_energy_in_hse06_ev": 3.47, "formation_energy_in_r2scan_ev": 3.4, "bonds_of_the_added_N": "O at 1.29, Ti at 1.94, Ti at 2.04 Å", "new_bonds_between_anions": ["O35–N109 at 1.29 Å"], "atoms_with_most_spin": [{"atom": "N109", "spin": 0.59}, {"atom": "O35", "spin": 0.3, "from_the_added_atom_angstrom": 1.3, "bonds": "N at 1.29, Ti at 2.05, Ti at 2.12 Å"}], "unpaired_electrons_tried_in_either_method": [1, 3], "starts": {"HSE06": 1, "r²SCAN": 25}, "largest_force_ev_per_angstrom": 0.029, "relaxed_positions_of_atoms_that_moved_over_0.15_angstrom": {"O12": [2.8, 6.98, 7.38], "O20": [10.39, 7.17, 7.58], "O21": [1.91, 7.57, 9.72], "O29": [1.51, 6.95, 2.03], "O35": [2.3, 5.57, 11.05], "O41": [4.63, 3.3, 4.45], "O42": [8.25, 3.46, 1.79], "O47": [2.3, 3.31, 5.35], "O52": [5.75, 3.77, 1.57], "O60": [1.49, 4.87, 8.53], "O62": [4.8, 5.95, 11.36], "Ti73": [9.95, 2.95, 0.91], "Ti74": [2.81, 6.07, 9.06], "Ti75": [6.89, 3.4, 3.01], "Ti81": [1.0, 3.89, 6.99], "Ti88": [0.61, 8.76, 9.59], "Ti97": [3.63, 4.61, 4.98], "Ti103": [2.35, 3.1, 9.64], "N109": [2.26, 4.3, 11.29]}}, {"charge": "−1", "unpaired_electrons": 0, "carriers": "on or beside the defect", "lowest_of_the_charges_tried_at_fermi_levels": "above 2.86 eV and below 3.75 eV", "formation_energy_in_hse06_ev": 6.33, "formation_energy_in_r2scan_ev": 5.27, "correction_included_in_hse06_ev": -0.04, "bonds_of_the_added_N": "O at 1.40, Ti at 1.85, Ti at 1.97 Å", "new_bonds_between_anions": ["O35–N109 at 1.40 Å"], "other_minima": [{"uncorrected_energy_over_this_in_hse06_ev": 0.1, "unpaired_electrons": 0}], "unpaired_electrons_tried_in_either_method": [0, 2], "starts": {"HSE06": 2, "r²SCAN": 26}, "largest_force_ev_per_angstrom": 0.024, "relaxed_positions_of_atoms_that_moved_over_0.15_angstrom": {"O3": [4.88, 6.5, 8.66], "O8": [3.23, 5.05, 3.09], "O12": [2.86, 6.95, 7.52], "O20": [10.46, 7.2, 7.63], "O24": [3.88, 6.59, 5.1], "O35": [2.13, 4.91, 10.85], "O43": [4.65, 4.8, 6.63], "O47": [2.51, 3.34, 5.37], "O60": [1.56, 4.87, 8.52], "O61": [6.1, 5.42, 3.53], "O62": [4.31, 6.22, 10.96], "Ti74": [3.07, 6.06, 9.34], "Ti78": [4.37, 5.43, 1.63], "Ti81": [1.08, 3.92, 7.08], "Ti87": [0.5, 2.76, 3.81], "Ti103": [2.28, 3.25, 9.7], "N109": [2.89, 4.51, 11.95]}}, {"charge": "−2", "unpaired_electrons": 1, "carriers": "on or beside the defect", "formation_energy_in_hse06_ev": 10.21, "formation_energy_in_r2scan_ev": 8.31, "correction_included_in_hse06_ev": -0.09, "bonds_of_the_added_N": "Ti at 1.95, Ti at 1.97, Ti at 2.05 Å", "atoms_with_most_spin": [{"atom": "N109", "spin": 0.72}, {"atom": "O35", "spin": 0.22, "from_the_added_atom_angstrom": 2.1, "bonds": "Ti at 1.97, Ti at 1.97, Ti at 2.01 Å"}], "other_minima": [{"uncorrected_energy_over_this_in_hse06_ev": -0.37, "unpaired_electrons": 1, "carriers": "some trapped elsewhere in the film"}], "unpaired_electrons_tried_in_either_method": [1], "starts": {"HSE06": 2, "r²SCAN": 12}, "largest_force_ev_per_angstrom": 0.02, "relaxed_positions_of_atoms_that_moved_over_0.15_angstrom": {"O1": [8.95, 3.44, 10.42], "O2": [9.83, 7.29, 10.04], "O4": [3.16, 1.67, 10.95], "O5": [5.79, 9.57, 1.97], "O6": [5.11, 2.21, 8.28], "O7": [6.94, 10.65, 8.25], "O8": [3.13, 5.15, 3.25], "O11": [1.54, 2.4, 7.9], "O12": [2.8, 7.06, 7.48], "O13": [4.66, 0.98, 6.03], "O16": [4.42, 7.32, 2.57], "O17": [3.31, 9.06, 0.48], "O18": [6.71, 2.04, 10.97], "O20": [10.38, 7.11, 7.44], "O21": [1.9, 7.57, 9.81], "O24": [3.88, 6.65, 5.21], "O26": [4.32, 0.93, 3.42], "O35": [1.96, 5.24, 10.88], "O41": [4.45, 3.3, 4.57], "O42": [8.31, 3.49, 1.77], "O43": [4.36, 4.81, 6.8], "O46": [6.18, 8.2, 10.72], "O47": [2.17, 3.23, 5.37], "O48": [3.58, 4.1, 9.33], "O49": [6.95, 1.6, 3.26], "O50": [5.24, 10.57, 10.06], "O51": [0.65, 2.81, 10.41], "O52": [5.82, 3.8, 1.54], "O53": [7.63, 5.72, 0.23], "O60": [1.42, 5.04, 8.31], "O61": [6.13, 5.34, 3.38], "O62": [4.88, 6.36, 11.58], "O63": [0.6, 4.72, 3.48], "O66": [8.53, 1.34, 9.15], "O68": [1.37, 5.6, 5.84], "Ti73": [10.04, 3.0, 0.91], "Ti74": [2.65, 5.95, 9.18], "Ti75": [6.95, 3.39, 2.98], "Ti76": [5.26, 3.94, 8.22], "Ti78": [4.66, 5.29, 2.03], "Ti81": [0.98, 3.83, 6.99], "Ti82": [3.48, 1.71, 4.84], "Ti85": [5.93, 10.56, 3.49], "Ti88": [0.66, 8.8, 9.59], "Ti91": [10.09, 2.44, 9.08], "Ti94": [1.59, 4.98, 1.79], "Ti96": [9.28, 6.43, 0.51], "Ti97": [3.41, 4.69, 5.06], "Ti98": [5.05, 0.47, 7.69], "Ti101": [4.97, 8.28, 0.99], "Ti103": [2.54, 3.38, 10.61], "Ti106": [7.2, 3.63, 0.08], "N109": [3.26, 4.24, 12.21]}}, {"charge": "−3", "unpaired_electrons": 2, "carriers": "some trapped elsewhere in the film", "lowest_of_the_charges_tried_at_fermi_levels": "above 3.75 eV", "formation_energy_in_hse06_ev": 13.82, "formation_energy_in_r2scan_ev": 11.4, "correction_included_in_hse06_ev": 0.02, "bonds_of_the_added_N": "O at 1.40, Ti at 1.84, Ti at 1.93 Å", "new_bonds_between_anions": ["O8–N109 at 1.40 Å"], "atoms_with_most_spin": [{"atom": "Ti108", "spin": 0.86, "from_the_added_atom_angstrom": 8.7, "bonds": "O at 1.97, O at 2.04, O at 2.05, O at 2.10, O at 2.10, O at 2.16 Å"}, {"atom": "Ti98", "spin": 0.76, "from_the_added_atom_angstrom": 7.1, "bonds": "O at 1.87, O at 1.93, O at 1.94, O at 1.99, O at 2.12 Å"}], "other_minima": [{"uncorrected_energy_over_this_in_hse06_ev": 0.23, "unpaired_electrons": 2}], "unpaired_electrons_tried_in_either_method": [0, 2], "starts": {"HSE06": 2, "r²SCAN": 10}, "largest_force_ev_per_angstrom": 0.044, "relaxed_positions_of_atoms_that_moved_over_0.15_angstrom": {"O8": [3.36, 5.51, 3.41], "O10": [10.13, 5.05, 0.96], "O12": [2.84, 6.9, 7.59], "O20": [10.5, 7.12, 7.65], "O24": [3.92, 6.65, 5.29], "O30": [9.93, 3.71, 7.76], "O35": [2.06, 4.78, 10.89], "O37": [8.87, 5.52, 5.91], "O38": [9.59, 9.33, 8.97], "O43": [4.66, 4.8, 6.75], "O47": [2.49, 3.32, 5.52], "O60": [1.56, 4.84, 8.46], "O63": [0.73, 4.72, 3.42], "O64": [0.77, 3.01, 1.79], "O68": [1.29, 5.57, 5.98], "Ti73": [9.78, 2.93, 0.91], "Ti74": [2.99, 6.0, 9.43], "Ti81": [1.08, 3.88, 7.02], "Ti87": [0.5, 2.79, 3.69], "Ti94": [1.34, 4.93, 1.51], "Ti95": [1.36, 7.41, 6.62], "Ti97": [3.77, 4.62, 5.12], "Ti108": [8.83, 10.66, 7.62], "N109": [3.13, 4.88, 13.33]}}]}